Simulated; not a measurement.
{"formula": "Tl2CeU2S6", "space_group": "C2/m", "property": "magnetic ground state among collinear orders", "method": {"name": "r²SCAN+rVV10", "program": "dft", "known_error": "On compounds of Ce, Yb and the actinides in our tests, it told rightly whether a magnet has a net moment or is an antiferromagnet in 29 of 41, and gave moments to 30 of 43 that have no magnetic order. Its competing phases and elements may have used any of our builds. Put on one zero, their energies agreed within 0.13 meV per atom in nine of ten, but about one magnetic run in fifty ended in another state."}, "notes": ["The moments are spins alone, and a site's is that within a sphere whose radius is about 0.4 of its atom's shortest bond.", "A label such as S1 counts that element's sites, in the structure's order.", "The values with spin–orbit coupling rest on a further run, with no atom moved and the spins started along c. All the others leave it out. A small change in Ce's spin doesn't show that the coupling matters little.", "The polarisation is averaged over about 0.1 eV.", "r²SCAN leaves the 4f electron of trivalent Ce at the Fermi level, which can make an insulator a metal. A partly filled 4f shell has several states in r²SCAN, and a calculation can end in one that is up to 0.1 eV per atom above the lowest.", "A partly filled 5f shell has several states in r²SCAN, and a calculation can end in one that is up to 0.1 eV per atom above the lowest, with another gap and another ranking of the magnetic orders.", "The moments on uranium are the spins alone, without the orbital moment, which opposes the spin and is usually as large or larger. The real moments on uranium, and their order, may be quite different, or they may vanish.", "r²SCAN+rVV10 can give a metal moments that are too large, or that the real one lacks, and can choose the wrong order.", "The moment on Ce is the spin alone, without the orbital moment, which opposes the spin and is usually larger."], "caution": "Some of these results are doubtful; see the notes after them.", "structure": {"cell": {"a": 7.061, "b": 12.429, "c": 7.724, "beta": 107.51}, "sites": [["Tl", "4g", 0, 0.1652, 0], ["Ce", "2c", 0, 0, 0.5], ["U", "4h", 0, 0.3344, 0.5], ["S", "4i", 0.2764, 0, 0.2996], ["S", "8j", 0.2361, 0.1726, 0.6993]], "relaxed_in": "r²SCAN+rVV10", "starting_structure": "a calculated one from the Alexandria database"}, "values": {"magnetic_order": "ferromagnetic", "kind_of_order_is_decided_in_this_method": false, "net_moment_μB_per_formula_unit": 6.0, "magnetisation_T": 0.22, "site_moments_μB": {"Ce": 0.98, "U": 2.24, "S1": -0.04, "S2": -0.04}, "spin_polarisation_at_fermi_level_percent": 100, "whole_band_gap_of_the_insulating_spin_eV": 2.51, "with_spin_orbit": {"sizes_of_spin_moments_μB": {"Ce": 0.98, "U": 2.09}, "net_spin_moment_μB_per_formula_unit": 5.74}, "without_it_on_the_same_k_points": {"sizes_of_spin_moments_μB": {"Ce": 0.98, "U": 2.24}, "net_spin_moment_μB_per_formula_unit": 6.0}, "list_of_orders": [{"order": "spins opposed in 1/3 of the U–U pairs at 4.11 Å, none of the Ce–Ce pairs at 7.72 Å and half of the Ce–U pairs at 4.16 Å", "energy_meV_per_magnetic_atom": -7.2}, {"order": "spins opposed in 2/3 of the U–U pairs at 4.11 Å, none of the Ce–Ce pairs at 7.72 Å and none of the Ce–U pairs at 4.16 Å", "energy_meV_per_magnetic_atom": -0.7}, {"order": "spins opposed in 2/3 of the U–U pairs at 4.11 Å, all of the Ce–Ce pairs at 7.72 Å and none of the Ce–U pairs at 4.16 Å", "energy_meV_per_magnetic_atom": -0.6}, {"order": "parallel spins", "energy_meV_per_magnetic_atom": 0}, {"order": "Ce opposed to U (spins opposed in none of the U–U pairs at 4.11 Å, none of the Ce–Ce pairs at 7.72 Å and all of the Ce–U pairs at 4.16 Å)", "energy_meV_per_magnetic_atom": 28}]}, "ground_state": {"method": "r²SCAN+rVV10", "program": "dft", "energy_above_hull_meV_per_atom": 80}, "notes_on_the_results": {"notes": ["By their coarse meshes of k-points, the list's energies can be several meV off.", "The magnetic order is undecided, since the lowest states are too close to rank with confidence. One of them has opposed spins and no net moment, and the values are for another.", "This is the lowest state found from 17 collinear starts. The list's distances and energies, per Ce or U atom, are from rougher runs with fewer k-points, on the structure relaxed from parallel spins. With the two compared states relaxed and with the full k-points, the lowest of them no longer lies lower. The list leaves out further states, from 0.0 up.", "It is a half-metal, with its gap in the minority spin. r²SCAN puts the filled 5f levels of uranium too high and the empty ones too low, which can close a gap, and then makes its magnetic order and spin polarisation unreliable.", "Spin–orbit coupling takes the ground state's density of states at the Fermi level from 0.29 to 0.36 per eV per atom."]}}